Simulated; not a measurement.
{"formula": "BaAgBSe3", "space_group": "C2/m", "property": "electric field gradients and quadrupole couplings", "method": {"name": "r²SCAN+rVV10", "program": "dft", "known_error": "In our tests on 74 crystals, 83 quadrupole couplings of various elements lay typically 10% from the measured ones, and within 25% four times in five, though small ones can be far off."}, "notes": ["The gradients are for atoms at rest. Vzz is the tensor's principal value of largest size. A coupling is the size of eQVzz/h, for the isotope's tabulated quadrupole moment Q (Stone, IAEA, INDC(NDS)-0833, 2021). A site's number counts its element's sites in the structure's order.", "The remaining notes are on the crystal's structure and ground state.", "r²SCAN+rVV10 puts Cu's and Ag's filled d levels too high, so such a compound's gap is typically 0.6 to 1.1 eV too narrow, and can close."], "values": {"sites": {"Ag": {"Vzz_1e21_V_per_m2": -18.2, "asymmetry": 0.24}, "Ba": {"Vzz_1e21_V_per_m2": 4.76, "asymmetry": 0.08, "isotope": "137Ba", "quadrupole_coupling_size_MHz": 27.2, "highest_NQR_line_MHz": 13.6}, "B": {"Vzz_1e21_V_per_m2": 2.52, "asymmetry": 0.13, "Vzz_axis": "along c", "isotope": "11B", "quadrupole_coupling_size_MHz": 2.47, "highest_NQR_line_MHz": 1.24}, "Se1": {"Vzz_1e21_V_per_m2": 20.9, "asymmetry": 0.75}, "Se2": {"Vzz_1e21_V_per_m2": -24.6, "asymmetry": 0.27}}}, "structure": {"cell": {"a": 11.781, "b": 6.911, "c": 8.331, "beta": 116.1}, "sites": [["Ag", "4g", 0, 0.2076, 0], ["Ba", "4i", 0.202, 0, 0.7254], ["B", "4i", 0.4607, 0, 0.2658], ["Se", "4i", 0.278, 0, 0.1627], ["Se", "8j", 0.0595, 0.2571, 0.3234]], "relaxed_in": "r²SCAN+rVV10", "starting_structure": "a calculated one from the Alexandria database"}, "ground_state": {"method": "r²SCAN+rVV10", "program": "dft", "energy_above_hull_meV_per_atom": 52, "magnetic_order": "none"}, "notes_on_the_results": {"notes": ["By Löwdin's projections, B's p orbital along the axis of Vzz holds 0.60 electrons, and the two across it 0.84 each on average. These counts move charge from anions to cations, so they compare only between sites with like neighbours, and to about 0.03 electron. In our tests such counts followed large changes of a gradient, but not always those of about 10%."]}, "run_times": {"this_property": ["r²SCAN+rVV10 single point with electric field gradients (12 atoms, 144 k-points): 12 s on 16 vCPUs (AMD EPYC).", "r²SCAN+rVV10 single point (12 atoms, 144 k-points): 14 s on 16 vCPUs (AMD EPYC).", "Together these used 6.9 vCPU-minutes."]}}